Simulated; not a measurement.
{"film": "amorphous In–Ge oxide (In:Ge = 5:1)", "defect": "one H in an oxygen vacancy", "method": "Plane-wave PAW DFT in our DFT code, at the one k-point (¼, ¼, ¼) and at the film's own fixed lattice. r²SCAN found the structures, with the middle of a smooth cutoff at 330 eV in the searches and then at 540 eV. HSE06, DD-PBE0 and HISS are single points at those structures, at 510 eV. DD-PBE0 has 1/ε∞ = 0.26 of exact exchange, by the film's calculated ε∞, and HISS is a double range-separated hybrid. An even number of electrons was relaxed without spin, and then tested for a lower magnetic state in r²SCAN, but in the hybrids only at saddles with a narrow gap. \"HSE06, relaxed\" is no single point, but has each structure converged again in HSE06. At each charge DFT relaxed starting structures about the site, and for a full shell that stayed there a learned potential proposed more. The lowest form at the site was taken, which needn't be the lowest in the cell. Where hops were searched, it then settled, step by step, into any lower minimum that it reaches with its electrons kept, either over less than 0.2 eV or, if that minimum is no hop away, by a way no higher than its lowest hop. Values are for the settled form unless they say otherwise. Only forms with the H on metal were searched, and a hydroxyl beside trapped electrons may lie lower, as one did by 1.1 eV in r²SCAN in a cell of amorphous SnO₂. Further electrons count as the defect's if a metal within 4.2 Å of the H has a good share of them, so their trap may be a new bond beside it. Some starts at −1 moved metals, an O or the H by 1 to 3 Å to make room for one, and how fast such a form arises is unknown. The learned potential followed up only the first round of those starts, and only where that gave a new or lower form. A formation energy has the Fermi level at the conduction edge, counts O from ½O₂ and H from ½H₂ at rest, and has Kumagai and Oba's correction for a charge's images. A level (q/q′) is the Fermi level at which those charges tie. Levels are counted from the same method's conduction edge in the perfect cell, with its atoms at rest, so a negative one is in the gap and a positive one in the band. A hop moves an O or H by over 1.5 Å to another site, or changes what an H is bonded to. It keeps any trapped electrons at every minimum and saddle on its way, and in r²SCAN has a barrier back of at least 0.15 eV. Its barrier is r²SCAN's highest saddle over the start, with no zero-point energy or correction for images. Where it has several, those within 0.1 eV of that one were tested too, and some lower ones, as where its prefactor is large. Its rate adds the waiting time over any of them that lengthens the wait by a quarter or more in some method. An untested one may still be the slowest. A rate is along that one way, and counts no time in any minimum but the start. A hop's end may fall further. A single hop may be undone, so these aren't the activation energies of diffusion. Rates are from harmonic transition-state theory with quantum modes and no thermal expansion, times Skodje and Truhlar's tunnelling factor for a parabolic barrier. A prefactor is one saddle's rate divided by exp(−barrier/kT), so it includes the zero-point energy, which the barrier leaves out. Every method's rate has r²SCAN's prefactor, in which any other mode within 15 cm⁻¹ of zero counts as 15. A site that has no such form, as one that traps nothing, has no value. A hop is a site's lowest of its sort in r²SCAN, even where the defect would sooner ionise. A site has no value where none of that sort was converged, and may have none where its search suggests a lower one, so those that have one needn't be typical. Nor has it one in a method in which the hop is shallow, with a filled level at its start or a counted saddle over the conduction edge or within 0.3 eV of it. Two sites of a cell that give the same values, as where they lead to one form, count once. Each quantity is over the sites that have it in all the methods shown, and a method that lacks over a fifth of its sites isn't shown. Sites are grouped by the metals about the vacant site, the hydroxyl's O or the hydride, and for a level about the O that was taken out.", "film's_making": "The film is modelled by 6 cubic and periodic cells of 155 atoms, with no surface and no hydrogen of their own. They're fully oxidised (In at +3, Ge at +4), so no cation dopes them, and they have no carriers. A learned potential cooled each from a melt, at 30 K/ps from 1,900 to 700 K, at no pressure. Its cations began mixed at random, and cells so small can't show whether they would separate. 1 more of this film's cells was dropped for beginning to crystallise. r²SCAN relaxed the cells to zero pressure, though a cube keeps a shear stress, mostly of 1 to 2 GPa, and aged them: it put a vacancy (neutral, and +2) or a proton at each O, or a hydride beside each metal atom, relaxed, undid that and relaxed again, and kept forms that were over 0.04 eV lower with no O–O or metal–metal bond. A wider search can still find lower ones. A sputtered or ALD film isn't made so, and its structure may differ.", "known_errors": {"levels": "A random sample of defects was repeated, across some tens of amorphous oxides of In or Sn with various other cations. At the same structures, 34 r²SCAN levels differed in VASP by 0.03 eV, and 70 formation energies by 0.05 (root mean squares; 2 and 4% of the gap). From each method's conduction edge, 136 levels lay on average 0.53 eV higher in r²SCAN than in the RPA with G₀W₀'s edge, and 0.38 higher in HSE06 (20 and 14% of G₀W₀'s gap). DD-PBE0's and HISS's differed from the RPA's by 2 and 4% of it (root mean squares), though their gaps are 19 and 23% wider. None of those was a one-electron level, or that of a hydroxyl's own search. The following tests are of the same methods in amorphous In–Ga–Zn oxides, and not in this film. At 34 sites r²SCAN's search was repeated with twice the effort and another seed. Of their 60 forms, 49 kept their energy within 0.05 eV. Seven came out lower, by up to 0.4 eV (about 30% of r²SCAN's gap), and four higher, by up to 0.75. Forms in five compositions were relaxed again in cells eight times as large, in r²SCAN at the lower cutoff and with no new search. Some bare vacancies then gave their electrons to the band, and fell by 0.4 to 1.5 eV (30% of r²SCAN's gap or more), so the small cell can hold forms that a film wouldn't. They were all three neutral ones whose filled level lay within 0.3 eV of the conduction edge, three of 13 from there to 0.7, and seven of nine at +1 within 0.6, but none of 13 deeper forms. With electrons kept at the defect, 39 levels moved by 0.05 eV (root mean square; 4% of that gap), and 81 formation energies by 0.06, but 20 others, in which more than five atoms move over 0.5 Å, by 0.18 (15%). Those tests were made before starts that rearrange the film were added at −1. With about twice the starts, that form's energy then stayed within 0.05 eV at 11 of 16 sites, fell at two, by up to 0.7 eV (about half of r²SCAN's gap), and rose at three, by up to 0.5. In cells eight times as large, 20 forms with two electrons trapped beside one H were relaxed again too. Five of the nine whose filled level lay over r²SCAN's conduction edge or within 0.3 eV of it gave them to the band, but none of 11 deeper ones. With their electrons kept, their levels moved by 0.05 eV (root mean square; 3% of r²SCAN's gap).", "hops": "A random sample of defects was repeated, across some tens of amorphous oxides of In or Sn with various other cations. At the same structures, 55 r²SCAN barriers differed in VASP by 0.04 eV (root mean square; 5% of their mean). Against the RPA at the same structures, 227 barriers differed by 14% of their mean in r²SCAN, 8% in HSE06, 7% in DD-PBE0 and 18% in HISS (root mean squares). On average r²SCAN's were 7% lower, and HISS's 7% higher. The following tests are of the same methods in amorphous In–Ga–Zn oxides, and not in this film. At 34 sites r²SCAN's search was repeated with twice the effort and another seed. Of their 50 lowest barriers, 37 stayed within 0.05 eV. The rest moved by a median of 24%, and three several-fold, mostly as the defect began in another form. At the full cutoff and with opposite finite differences, 12 hops' r²SCAN prefactors moved by 0.08 of a decade (root mean square; 20%), but the harmonic approximation itself wasn't tested. Converged again in cells eight times as large, in r²SCAN at the lower cutoff, 61 barriers moved by 0.10 eV (root mean square; 12% of their mean), and most where the defect rearranges the film widely. Nine more had saddles whose filled level lay over r²SCAN's conduction edge or within 0.3 eV of it, and at least four of those ionised. Even with their electrons kept at the defect, the nine fell by 25% on average (17% in HSE06 at those structures), and two by over 75%."}, "lab_check": {"levels": "Nothing that this method gives for defects in this film has been checked against measurements. Against six measured amorphous oxides with Sn or Mg, HSE06's gaps were on average 31% too narrow, and HISS's and DD-PBE0's 12 and 15% off (root mean squares). What follows is of the same method in oxides of In, Ga and Zn alone. We found no measured thermodynamic level or formation energy of this defect in an amorphous film, so those and their trends with composition are unchecked. In crystalline ZnO, r²SCAN makes H on an O site a shallow donor, as is observed. Five of hydrogen's harmonic wavenumbers in crystalline ZnO and In₂O₃ were 5.3% from measured ones in r²SCAN (root mean square, with the stretches' anharmonicity taken out), which just misses our bar of 5%. This defect's two were 8% low and 5% high. HSE06's gap of amorphous InGaZnO₄ is 21% under measured ones, and DD-PBE0's and HISS's are 8 to 9% over.", "hops": "Nothing that this method gives for defects in this film has been checked against measurements. Against six measured amorphous oxides with Sn or Mg, HSE06's gaps were on average 31% too narrow, and HISS's and DD-PBE0's 12 and 15% off (root mean squares). What follows is of the same method in oxides of In, Ga and Zn alone. We found no measured barrier or rate that is known to be this defect's, so these values are unchecked. Models of films' anneals and transistors' drift that were built on like calculations have missed their tests against measurements."}, "density_g/cm³": 6.45, "sites": "12 in 6 cells, each chosen at random, apart from its cell's others", "of_which_are_in_a_lower_form_of_their_cell,_to_which_the_defect_led,_and_needn't_be_typical": 1, "mean_gap_eV": {"r²SCAN": 1.24}, "sites_that_trap_no_further_electrons_in_r²SCAN,_which_alone_searched_them": 0, "other_sites_by_their_stable_charge_at_the_conduction_edge,_before_any_hop": {"r²SCAN": {"+1": 12}}, "sites_whose_lowest_way_out_found_in_r²SCAN_is_to_ionise,_by_charge": {"+1": 3}, "the level (+1/−1) from the conduction edge, in eV": {"sites": 10, "mean": {"r²SCAN": 0.96}, "standard_deviation": {"r²SCAN": 0.22}, "least": {"r²SCAN": 0.62}, "most": {"r²SCAN": 1.33}, "note": "At 7 of those 10 sites it rests on a form that is shallow in r²SCAN, with a filled level over the conduction edge or within 0.3 eV of it, and half or more of such forms ionised in a larger cell of an In–Ga–Zn oxide."}, "the level (+1/−1) from the conduction edge once each charge has made the most downhill of its lowest few hops, if any, in eV": {"sites": 10, "mean": {"r²SCAN": 1.2}, "standard_deviation": {"r²SCAN": 0.24}, "least": {"r²SCAN": 0.84}, "most": {"r²SCAN": 1.66}, "note": "At 7 of those 10 sites it rests on a form that is shallow in r²SCAN, with a filled level over the conduction edge or within 0.3 eV of it, and half or more of such forms ionised in a larger cell of an In–Ga–Zn oxide."}, "the formation energy at charge +1, in eV": {"sites": 12, "mean": {"r²SCAN": 2.73}, "standard_deviation": {"r²SCAN": 0.22}, "least": {"r²SCAN": 2.19}, "most": {"r²SCAN": 2.96}}, "the formation energy at charge −1, in eV": {"sites": 10, "mean": {"r²SCAN": 4.65}, "standard_deviation": {"r²SCAN": 0.52}, "least": {"r²SCAN": 3.95}, "most": {"r²SCAN": 5.6}, "note": "At 7 of those 10 sites it rests on a form that is shallow in r²SCAN, with a filled level over the conduction edge or within 0.3 eV of it, and half or more of such forms ionised in a larger cell of an In–Ga–Zn oxide."}, "the trapped electrons' Kohn–Sham level, where it's the highest filled one, at charge −1, from the conduction edge, in eV": {"sites": 10, "mean": {"r²SCAN": -0.21}, "standard_deviation": {"r²SCAN": 0.38}, "least": {"r²SCAN": -0.78}, "most": {"r²SCAN": 0.28}, "note": "It leaves out any site whose level is buried in the valence band in one of these methods, and so may be too shallow. At 7 of those 10 sites it rests on a form that is shallow in r²SCAN, with a filled level over the conduction edge or within 0.3 eV of it, and half or more of such forms ionised in a larger cell of an In–Ga–Zn oxide."}, "the energy of filling the same site's vacancy from H₂, from charge 0 to +1, for each H and with electrons at the conduction edge, in eV": {"sites": 9, "mean": {"r²SCAN": -0.66}, "standard_deviation": {"r²SCAN": 0.27}, "least": {"r²SCAN": -0.93}, "most": {"r²SCAN": -0.13}}, "the energy of filling the same site's vacancy from H₂, from charge +2 to +1, for each H and with electrons at the conduction edge, in eV": {"sites": 9, "mean": {"r²SCAN": 0.02}, "standard_deviation": {"r²SCAN": 0.4}, "least": {"r²SCAN": -0.5}, "most": {"r²SCAN": 0.8}}, "log10 of the rate per second of the lowest hop found at charge +1 (H moves among the metals), at 100 °C": {"sites": 10, "mean": {"r²SCAN": -7.1}, "standard_deviation": {"r²SCAN": 7.5}}, "log10 of the rate per second of the lowest hop found at charge +1 (H moves among the metals), at 250 °C": {"sites": 10, "mean": {"r²SCAN": -1.5}, "standard_deviation": {"r²SCAN": 5.2}}, "log10 of the rate per second of the lowest hop found at charge +1 (H moves among the metals), at 400 °C": {"sites": 10, "mean": {"r²SCAN": 1.7}, "standard_deviation": {"r²SCAN": 4.0}}, "log10 of the rate per second of the lowest hop found at charge +1 (from H on metal to a hydroxyl), at 100 °C": {"sites": 12, "mean": {"r²SCAN": 0.0}, "standard_deviation": {"r²SCAN": 4.0}}, "log10 of the rate per second of the lowest hop found at charge +1 (from H on metal to a hydroxyl), at 250 °C": {"sites": 12, "mean": {"r²SCAN": 3.8}, "standard_deviation": {"r²SCAN": 2.9}}, "log10 of the rate per second of the lowest hop found at charge +1 (from H on metal to a hydroxyl), at 400 °C": {"sites": 12, "mean": {"r²SCAN": 5.9}, "standard_deviation": {"r²SCAN": 2.2}}}